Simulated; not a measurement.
{"material": "amorphous Si₅₇Ge₂₉Ca₁₄ oxide", "nominal_atomic_percent": {"Ca": 4.9, "Ge": 10.14, "O": 65.03, "Si": 19.93}, "how_its_cells_were_made": "The learned potential PET-MAD-S 1.6 cooled 6 melts of about 100 atoms (starting temperature 3900 to 4400 K) at 86 to 97 K/ps, with its pressure corrected to DFT's, to 45% of their starting temperature, and then to 300 K in a few ps. VASP, in r²SCAN+rVV10 without spin, then relaxed each glass's atoms and volume at 0 K. Springs kept the hot anions from pairing. So fast a quench leaves more disorder than a real glass has, and the composition may really crystallise or unmix.", "cell": "Number 6 of 6. One cell's values scatter about the glass's.", "atoms_in_the_cell": {"Ca": 5, "Ge": 10, "O": 65, "Si": 20}, "structure": {"method": "A learned potential's quench, last relaxed in r²SCAN+rVV10 by our DFT code.", "cubic_cell_side_angstrom": 11.41, "positions_angstrom": {"Ca": [[4.1, 9.72, 6.08], [3.67, 11.06, 10.3], [5.22, 0.02, 3.33], [10.77, 6.7, 4.36], [9.16, 5.21, 1.65]], "Ge": [[8.43, 0.78, 3.93], [7.28, 1.07, 0.98], [7.57, 10.54, 6.17], [5.6, 3.52, 0.31], [3.36, 1.26, 6.48], [6.32, 4.41, 6.87], [6.61, 5.11, 9.97], [0.93, 11.0, 7.99], [7.51, 7.85, 9.11], [0.11, 1.7, 1.26]], "O": [[2.48, 2.68, 5.92], [10.19, 9.81, 9.66], [1.35, 10.0, 9.43], [0.54, 2.72, 4.08], [7.17, 4.89, 8.34], [3.98, 1.96, 2.91], [2.14, 0.0, 3.07], [4.22, 9.44, 8.74], [8.98, 7.28, 8.38], [11.33, 3.8, 7.51], [10.35, 5.32, 9.39], [4.22, 0.4, 5.3], [4.43, 1.59, 7.87], [7.13, 5.15, 5.55], [4.15, 6.57, 9.14], [7.26, 4.23, 0.01], [0.35, 9.33, 2.6], [10.64, 6.99, 2.06], [7.42, 5.32, 2.82], [6.47, 2.69, 6.63], [8.45, 9.67, 7.49], [6.79, 1.94, 9.12], [6.99, 0.26, 4.79], [7.06, 6.74, 10.41], [11.24, 10.02, 7.1], [2.41, 1.34, 9.98], [8.81, 0.39, 8.93], [2.75, 4.11, 3.59], [6.19, 7.79, 8.0], [0.28, 8.7, 0.14], [0.24, 1.09, 8.51], [7.43, 1.64, 2.61], [0.14, 7.64, 9.19], [4.52, 4.12, 1.52], [0.25, 10.85, 4.73], [5.76, 1.78, 0.42], [11.1, 6.31, 7.03], [10.1, 4.68, 3.74], [5.3, 4.2, 4.01], [0.43, 3.26, 9.98], [9.46, 2.12, 4.3], [7.2, 8.77, 2.87], [5.06, 4.27, 10.21], [2.11, 5.39, 7.77], [7.68, 9.41, 9.88], [6.76, 9.07, 5.54], [6.47, 0.01, 7.3], [3.78, 0.07, 1.1], [1.82, 2.08, 1.42], [9.33, 9.08, 1.22], [8.94, 10.79, 3.03], [11.33, 1.05, 11.09], [11.1, 0.42, 2.32], [2.4, 11.28, 7.08], [3.8, 7.44, 6.97], [8.46, 1.57, 11.23], [4.61, 4.82, 7.06], [10.49, 2.99, 1.88], [9.23, 11.13, 5.6], [9.3, 2.95, 9.13], [5.82, 6.91, 4.21], [1.13, 4.9, 5.4], [7.11, 10.73, 1.13], [10.17, 8.62, 5.11], [4.79, 9.33, 3.96]], "Si": [[10.84, 8.49, 1.53], [4.18, 3.6, 3.02], [0.62, 10.82, 3.17], [0.75, 5.06, 6.96], [6.15, 8.49, 4.11], [10.45, 6.69, 8.5], [8.8, 10.21, 8.97], [6.47, 5.4, 4.06], [4.61, 7.97, 8.39], [8.15, 9.79, 2.05], [10.67, 3.78, 9.0], [10.46, 3.16, 3.56], [2.89, 1.01, 2.01], [1.77, 3.53, 4.73], [10.53, 10.06, 5.61], [0.89, 1.68, 9.91], [6.06, 1.52, 7.69], [8.34, 1.74, 9.61], [3.63, 5.93, 7.7], [0.14, 9.04, 9.99]]}}, "density": {"method": "The volume that VASP's r²SCAN+rVV10 gave after the learned potential's quench.", "known_error": "It was 4% from the measured density (root mean square) in 45 oxide glasses and dense films.", "g_per_cm3": 2.83}, "thermal_conductivity": {"method": "Calculated by the harmonic theory of Allen and Feldman, in r²SCAN+rVV10 without spin, by our plane-wave PAW DFT code. That relaxed the cell's atoms again at its volume, to 0.003 eV/Å, and found its force constants by perturbation theory, at 500 eV and Γ. They were interpolated to 4×4×4 wavevectors, with the long-ranged forces of the Born charges. A mode's diffusivity sums its couplings to the others by the heat flux, and we gave that sum's delta function a Gaussian's standard deviation of 1.4 meV, which is four spacings of the lower half of the modes. The modes have Bose–Einstein statistics, and the structure is frozen at every temperature. Anharmonicity, the long free paths of sound waves, any electrons' heat and a film's interfaces are left out.", "known_error": "It usually reads low, and it failed its check on films. For about 55 bulk oxide glasses at room temperature, it gave a median 0.8 of the measured value, and 0.65 to 1.1 for eight in ten. About a quarter of those were measured as diffusivities, which we multiplied by our own heat capacities. For 19 oxide and nitride films the median was 0.8 too, but that range was 0.5 to 1.6, and it predicted the changes between one laboratory's films no better than assuming none. In–Zn and In–Ga–Zn oxides read 0.45 to 0.75, and no oxide of Hf or Zr could be checked. Other temperatures are nearly unchecked, and the cold values can be much lower still, as Si₃N₄'s was at 100 K.", "at_300_k_w_per_m_k": 0.659, "along_x_y_and_z_at_300_k_w_per_m_k": [0.628, 0.73, 0.62], "by_temperature_w_per_m_k": {"100 K": 0.365, "150 K": 0.486, "200 K": 0.564, "250 K": 0.619, "300 K": 0.659, "400 K": 0.715, "500 K": 0.749, "600 K": 0.772}}, "dielectric_response": {"method": "Perturbation theory in r²SCAN+rVV10 by our DFT code, on a shifted 2×2×2 mesh, with the ions' part from the harmonic modes at Γ. One soft mode can dominate that part in a cell.", "known_error": "These weren't themselves checked against measurements. In 356 oxide cells both constants were a median 2% above those of a method in VASP, whose static constant erred by about 25% against measured oxides. That one was 1.6 to 1.8 times too high for five of nine films with much La or Zr, and only 0.4 to 0.6 of the four highest measured constants, those of Nb₂O₅, SrTa₂O₆, LaLuO₃ and a bismuth borate.", "electronic_dielectric_constant": 2.42, "static_dielectric_constant": 6.38, "mean_born_charges_e": {"Ca": 2.37, "Ge": 3.19, "O": -1.65, "Si": 3.17}}, "run_times": ["r²SCAN+rVV10 relaxation, perturbation theory with a field and Allen–Feldman sums in our DFT code (100 atoms): 492 s on 16 vCPUs (AMD EPYC)."]}